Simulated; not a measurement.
{"formula": "Ag2MgSiTe4", "space_group": "I-42m", "property": "Seebeck coefficient against doping and temperature", "of": {"carriers": "electrons"}, "method": {"name": "Boltzmann equation at a constant relaxation time, on r²SCAN's bands with spin–orbit coupling and without rVV10", "program": "The DFT code and BoltzTraP2 26.3.1", "known_error": "In our tests on 18 doped crystals with gaps under 1 eV in r²SCAN, it missed 76 measured coefficients by 24 μV/K in the median, and nine in ten by under 100."}, "notes": ["BoltzTraP2 interpolated the bands from 149 k-points that symmetry leaves distinct, and misses further points near the edges by about 1 meV.", "Each mass is that of one parabolic band with as many electrons and the same conductivity or Seebeck coefficient. Those are of the electrons alone, and count the undoped crystal's own among them.", "The values without an axis are for grains of all orientations side by side.", "While one sign of carrier conducts, the coefficient depends on how the relaxation time changes with energy, and not on its length. The second set of values has scattering in proportion to the density of states, which in doped crystals missed measurements by more, nearly always falling short, and sometimes had the wrong sign.", "Doping only moves the Fermi level in the static crystal's bands, which is crude at 10²¹ per cm³. Phonon drag and polarons are left out, and whether the crystal can be so doped or so heated isn't calculated.", "The remaining notes are on the crystal's structure and ground state.", "r²SCAN+rVV10 puts Cu's and Ag's filled d levels too high, so such a compound's gap is typically 0.6 to 1.1 eV too narrow, and can close.", "With spin–orbit coupling a gap in r²SCAN+rVV10 is usually too narrow, so it needn't be nearer the real one than the gap without."], "caution": "Some of these results are doubtful; see the notes after them.", "structure": {"cell": {"a": 6.27, "c": 12.535}, "sites": [["Ag", "4d", 0, 0.5, 0.25], ["Mg", "2a", 0, 0, 0], ["Si", "2b", 0, 0, 0.5], ["Te", "8i", 0.2297, 0.2297, 0.3799]], "relaxed_in": "r²SCAN+rVV10", "starting_structure": "a calculated one, made by putting other elements into a structure from the Materials Project or the Crystallography Open Database and relaxing it with the learned potential PET-OMat"}, "values": {"net_doping_per_cm3": [1e+18, 1e+19, 1e+20, 1e+21], "seebeck_coefficient_microvolt_per_K": {"300 K": [-288, -155, -91, -38], "600 K": [-482, -300, -165, -73], "900 K": [-525, -397, -226, -98]}, "seebeck_coefficient_with_scattering_by_density_of_states_microvolt_per_K": {"300 K": [-198, -34, 11, 1], "600 K": [-328, -140, -8, -8], "900 K": [-403, -228, -62, -13]}, "seebeck_coefficient_by_axis_microvolt_per_K": {"a": {"300 K": [-292, -161, -98, -39], "600 K": [-494, -313, -175, -76], "900 K": [-544, -409, -237, -102]}, "c": {"300 K": [-279, -139, -67, -27], "600 K": [-445, -262, -122, -49], "900 K": [-453, -346, -177, -65]}}, "conductivity_over_relaxation_time_1e18_per_ohm_m_s": {"300 K": [0.15, 1.2, 6.8, 32], "600 K": [0.083, 0.77, 5.7, 31], "900 K": [0.061, 0.54, 4.6, 29]}, "conductivity_over_relaxation_time_by_axis_1e18_per_ohm_m_s": {"a": {"300 K": [0.15, 1.3, 7.9, 43], "600 K": [0.093, 0.87, 6.8, 42], "900 K": [0.073, 0.65, 5.7, 39]}, "c": {"300 K": [0.13, 1.0, 4.6, 9.9], "600 K": [0.062, 0.55, 3.4, 10], "900 K": [0.038, 0.32, 2.4, 9.7]}}, "undoped_seebeck_coefficient_microvolt_per_K": {"600 K": -288, "900 K": -129}, "undoped_seebeck_coefficient_with_scattering_by_density_of_states_microvolt_per_K": {"600 K": -581, "900 K": -353}, "undoped_seebeck_coefficient_by_axis_microvolt_per_K": {"a": {"600 K": -331, "900 K": -178}, "c": {"600 K": -171, "900 K": 25}}, "undoped_conductivity_over_relaxation_time_1e18_per_ohm_m_s": {"600 K": 0.00074, "900 K": 0.025}, "undoped_conductivity_over_relaxation_time_by_axis_1e18_per_ohm_m_s": {"a": {"600 K": 0.00081, "900 K": 0.029}, "c": {"600 K": 0.0006, "900 K": 0.018}}, "undoped_carriers_of_each_sign_per_cm3": {"600 K": 5900000000000000.0, "900 K": 2.8e+17}, "fermi_level_above_the_conduction_band_bottom_eV": {"300 K": [-0.01, 0.07, 0.18, 0.39], "600 K": [-0.13, 0.0, 0.14, 0.37], "900 K": [-0.29, -0.11, 0.08, 0.35]}, "conductivity_mass_in_electron_masses": {"300 K": [0.19, 0.24, 0.41, 0.88], "600 K": [0.34, 0.37, 0.5, 0.9], "900 K": [0.51, 0.52, 0.61, 0.96]}, "seebeck_mass_in_electron_masses": {"300 K": [0.2, 0.3, 0.69, 1.3], "600 K": [0.46, 0.51, 0.76, 1.3], "900 K": [0.71, 0.73, 0.86, 1.2]}, "highest_power_factor_over_relaxation_time_1e10_W_per_m_K2_s": {"300 K": 5.6, "600 K": 17, "900 K": 30}, "doping_at_that_power_factor_per_cm3": {"300 K": 1e+20, "600 K": 3e+20, "900 K": 5e+20}, "seebeck_coefficient_at_that_power_factor_microvolt_per_K": {"300 K": -88, "600 K": -114, "900 K": -134}, "with_a_coefficient_of_at_least_100_microvolt_per_K": {"highest_power_factor_over_relaxation_time_1e10_W_per_m_K2_s": {"300 K": 5.5}, "doping_at_that_power_factor_per_cm3": {"300 K": 7e+19}, "seebeck_coefficient_at_that_power_factor_microvolt_per_K": {"300 K": -101}}, "gap_of_these_bands_eV": 0.84}, "ground_state": {"method": "r²SCAN+rVV10", "program": "dft", "energy_above_hull_meV_per_atom": 30, "magnetic_order": "none"}, "notes_on_the_results": {"notes": ["The undoped crystal's own electrons and holes change the coefficient by 10 μV/K or more up to 10¹⁸ per cm³ at 900 K, and the second set's often at heavier doping and lower temperature too. Those values hang on the gap, and on giving electrons and holes the same relaxation time. r²SCAN usually makes a gap too narrow. HSE06 gives these bands a gap of 1.22 eV.", "The bands have a gap of 0.84 eV, against a gap of 1.02 eV without spin–orbit coupling.", "Within 0.3 eV of their bottom, the conduction bands have minima at Γ (one valley) and at the zone-boundary point k = (0.5, 0.5, 0) (2 valleys, 0.11 eV higher). Here k is in the reciprocal axes of the conventional cell. Valleys with a barrier of under 15 meV between them count as one.", "The undoped values hang on the gap, and the coefficient above all on the assumption that electrons and holes have the same relaxation time. At 600 K they hold only for a perfect crystal, since a real one's defects can outnumber so few carriers. At 300 K the gap is too wide for the sums to give them.", "The highest power factor is sought among the dopings of 10¹⁷ to 10²¹ per cm³ that give the coefficient the carriers' own sign, and leave the Fermi level within 0.5 eV of the gap. At 300 K its coefficient is under 100 μV/K in size, so the carriers' own conduction of heat would leave a poor thermoelectric."]}, "run_times": {"this_property": ["r²SCAN single point, 2 runs (8 atoms): 10 s (36 k-points) and 12 s (147 k-points) on 4 vCPUs (AMD EPYC).", "r²SCAN single point with band energies, 2 runs (8 atoms, 36 k-points): 12 s (bands at 17 k-points) and 16 s (bands at 39 k-points) on 4 vCPUs (AMD EPYC).", "r²SCAN+SOC single point with band energies, 4 runs (8 atoms, 36 k-points): from 12 s (bands at 20 k-points) to 36 s (bands at 84 k-points) on 16 vCPUs (AMD EPYC), summing to 85 s.", "BoltzTraP2, band interpolation and Boltzmann transport (8 atoms, 10 bands, 149 irreducible k-points): 7 s on 4 vCPUs (AMD EPYC).", "BoltzTraP2, band interpolation and search for valleys (8 atoms, 10 bands, 149 irreducible k-points): 6 s on 4 vCPUs (AMD EPYC).", "Together these used 27 vCPU-minutes."]}}